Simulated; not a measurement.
{"formula": "Sn3(PO4)F3", "space_group": "R3", "property": "vacancy", "of": {"defect": "P vacancy", "charge": 0}, "method": {"name": "r²SCAN supercell, relaxed in a fixed cell", "program": "dft", "known_error": "In 25 pure metals the vacancy's energy was 0.3 eV from the measured one on average and up to 1.1 eV off, and five vacancies other than O's in compounds with a gap were 0.2 to 1.1 eV too low; no alloy or metallic compound was checked, and of magnetic compounds only two oxides, whose O vacancies were 0.3 and 0.9 eV too high."}, "notes": ["Only the neutral defect was calculated, though in a crystal with a gap a charged one may cost less.", "The values leave out spin–orbit coupling.", "The remaining notes are on the crystal's structure and ground state.", "The gap in r²SCAN is typically 20 to 30% too narrow, by our tests."], "structure": {"cell": {"a": 11.953, "c": 4.64}, "sites": [["Sn", "9b", 0.0962, 0.5488, 0], ["P", "3a", 0, 0, 0.8362], ["O", "3a", 0, 0, 0.5008], ["O", "9b", 0.0853, 0.9447, 0.9357], ["F", "9b", 0.1315, 0.3966, 0.055]], "relaxed_in": "r²SCAN", "starting_structure": "a measured one from the Crystallography Open Database"}, "values": {"formation_energy_with_its_atom_put_in_its_element_eV": null, "element_as": null, "change_of_net_moment_muB": null}, "ground_state": {"method": "r²SCAN", "program": "dft", "energy_above_hull_meV_per_atom": 0, "magnetic_order": "none"}, "notes_on_the_results": {"notes": ["Its energy isn't settled. Of the 48 atoms over 5.2 Å away, it moves 7 by more than the 0.5 Å that is allowed. The largest such move is O's 1.00 Å, so the supercell may be too small for it, or the crystal unstable. With the atom put back, the supercell doesn't return to the crystal's state, but stays 1.03 eV above it. In a supercell of 77 atoms that repeats every 12.0 Å, the calculation gave 7.20 eV for the vacancy, against black P (space group Cmce; measured enthalpies usually start from red P or else from white P, which lies higher). Relaxed again without the vacancy, the supercell stays 1.03 eV above the undistorted crystal, so the vacancy is set against the undistorted one, with only 0.05 eV taken off for that. The cell's net moment changed by 1.00 μB. A lone vacancy's energy in this crystal may be very different, so nothing here counts as a value. A learned potential (PET-OMat) gave DFT its first guess. Five further starting structures for DFT had a new bond or two between the vacancy's anions, or one anion moved into the empty site. Those gave no clearly lower form."]}, "run_times": {"this_property": ["The learned potential PET-OMat, relaxations of a supercell with a vacancy (76 atoms, 1 defect position): 3.3 min on 16 vCPUs (AMD EPYC).", "r²SCAN relaxation in a fixed cell, 15 runs (9 k-points): from 60 s (76 atoms, spin-polarised, 6 steps) to 2.9 min (77 atoms, 22 steps) on 16 vCPUs (AMD EPYC), summing to 34 min.", "r²SCAN single point, 17 runs: from 25 s to 2.6 min (both of those: 76 atoms, 9 k-points, spin-polarised) on 16 vCPUs (AMD EPYC), summing to 16 min.", "r²SCAN single point, 2 runs (11 atoms): 12 s (63 k-points) and 13 s (112 k-points) on 4 vCPUs (AMD EPYC).", "Together these used 14 vCPU-hours.", "Its runs, timed or not, include those on the perfect crystal, but not any shared ones behind its element's energy."]}}